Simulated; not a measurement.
{"formula": "Mn2(SO3)(OH)2", "space_group": "Pnma", "property": "altermagnetism and spin splitting", "method": {"name": "r²SCAN+U (U = 1.7 eV on Mn)", "program": "dft", "known_error": "Its classing of a given order agreed with a second analysis for all 137 antiferromagnets in our tests, and r²SCAN overstated the largest splitting by 40% in the one metal that we set against photoemission (Yang et al., arXiv:2405.12575)."}, "notes": ["The remaining notes are on the crystal's structure and ground state.", "In our tests on oxides of divalent Mn or Ni, the gap in r²SCAN with a U was mostly too narrow, by up to 1.8 eV.", "r²SCAN+U can choose the wrong magnetic order, or give one to a crystal that really has none."], "values": {"is_altermagnet": true, "largest_spin_moment_within_a_sphere_μB": 4.24, "wave_type": "d", "mean_splitting_in_the_top_1_eV_of_filled_states_eV": 0.011, "mean_splitting_in_the_bottom_1_eV_of_empty_states_eV": 0.016, "largest_splitting_in_those_filled_states_eV": 0.07, "is_clearly_below_other_sorts_of_order": true, "best_other_order_less_best_altermagnet_meV_per_magnetic_atom": 1.1}, "structure": {"cell": {"a": 7.38, "b": 10.351, "c": 5.729}, "sites": [["Mn", "8d", 0.0972, 0.0583, 0.2362], ["H", "8d", 0.1741, 0.6484, 1.0164], ["S", "4c", 0.3389, 0.25, 0.8933], ["O", "4c", 0.1868, 0.25, 0.079], ["O", "8d", 0.044, 0.6319, 0.4485], ["O", "8d", 0.1609, 0.5652, 0.9418]], "relaxed_in": "r²SCAN+U (U = 1.7 eV on Mn)", "starting_structure": "a measured one from the Crystallography Open Database"}, "ground_state": {"method": "r²SCAN+U", "program": "dft", "energy_above_hull_meV_per_atom": 52, "magnetic_order": "antiferromagnetic"}, "notes_on_the_results": {"notes": ["In the calculated order, spins are parallel out to 3.56 Å, and opposed in all of the Mn–Mn pairs at 3.69 Å and in all at 3.84 Å. The real crystal's pattern can be another.", "It is an altermagnet, of d-wave type. No translation or inversion takes one spin's atoms to the other's, but a twofold screw rotation does. So the two spins' bands are split, with a sign that changes across two surfaces through Γ. Of the orders that were searched, the best that isn't an altermagnet lies 4.1 meV per Mn higher. That compares the best order of each sort on the structure and k-points of the search's rougher runs, and so leaves out what each gains by relaxing. An order that alternates from cell to cell is no altermagnet. For each of the 7 distinct ways to double the cell, the one that is most like this order was also run, with no atom moved from this order's own relaxed structure. The lowest of those, which alternates across the (010) planes, lies 1.1 meV per Mn higher. The energy that is given for the best other order counts the lowest of the doubled cells too.", "The splittings leave out spin–orbit coupling, and are between each band and the same band of the other spin at its k-point. A mean splitting is over a mesh of 251 k-points that is skewed to keep off the planes where symmetry allows no splitting. The largest splitting found in the top 1 eV of the filled states is 0.070 eV, between −0.55 and −0.48 eV from the valence top, at a point near k = (0, 0.33, 0.2). Bands are paired in order of energy, which understates a splitting where they cross. Here k is in the reciprocal axes of the conventional cell."]}, "run_times": {"this_property": ["r²SCAN+U single point with band energies (40 atoms, 90 k-points, bands at 125 k-points, spin-polarised): 79 s on 16 vCPUs (AMD EPYC).", "r²SCAN+U single point, 8 runs (spin-polarised): from 20 s (40 atoms, 64 k-points) to 79 s (80 atoms, 32 k-points) on 16 vCPUs (AMD EPYC), summing to 6.0 min.", "Together these used 2.0 vCPU-hours."]}}